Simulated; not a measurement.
{"what": "the Ga 2p and N 1s XPS lines at a defect", "defect": "a dangling bond on Ga, backed by three N", "place": "0.6 Å into the GaN from interface 1, the Ga face, (0001), of GaN under SiO₂", "stack": "SiO₂ on the polar faces of GaN", "series": ["XPS lines: the dangling bonds of one stack, in a stack of SiO₂ on the polar faces of GaN"], "model": "The clean cell has 266 atoms and is 11.5 × 11.5 Å in the plane. It repeats 12 Å of GaN and 13 Å of amorphous SiO₂, with no vacuum. In the plane the GaN has r²SCAN's lattice constant (a = 3.184 Å). The film is one small, fully bonded network of about 2.3 g/cm³, which stands in for the glass. Interface 1 has 12 Ga–O bonds to the film. Interface 2 has seven N–Si and four N–Ga bonds to the film, with four Ga atoms in the film beside it. Both faces' bonding was chosen by counting electrons, to fill every bond and to offset the crystal's polarisation. The cell has one threefold Ga atom and three threefold O atoms. The cell is one of 48 networks that were annealed by switching bonds under a model of springs, with six H atoms on chosen sorts of site. The learned potential PET-MAD relaxed the lowest, and r²SCAN chose among eight for a low energy, a clean gap, a small field in the channel and a usual density. The cell was aged until 47 anneals and pushes with PET-MAD proposed nothing that r²SCAN put 0.01 eV lower. r²SCAN then relaxed its atoms and its period. A real interface has many local structures, and this is only one.", "method": "XPS binding energies by ΔSCF in VASP 6.6.1, with plane waves to 420 eV and PAW potentials, in the screened hybrid HSE06, the meta-GGA r²SCAN and the GGA PBEsol, each self-consistent. A binding energy is the total energy with one core electron taken from one atom, less the ground state's, with the atoms held. The valence electrons relax about the hole. The hole is spherical and has no spin, and the other core electrons are frozen, so there are no multiplets, spin–orbit splittings, satellites or widths. The structures were relaxed beforehand in our DFT code's HSE06. The runs have the one k-point (¼, ¼, ¼). The electron leaves the cell, and the hole's periodic images are removed by this study's own solution of Komsa and Pasquarello's model, with the layers' calculated optical permittivities. That leaves a lone hole at its nearest interface, with the thick layer on each side going on for ever, and with any layer of under 8.5 Å between them as it is. No layer has free carriers. The defect has the lowest form that a search found near its site, from starts that were built by rule or proposed by learned potentials. It's named as it was built, and its bonds show what it became. Only a few of the added and near atoms have a hole. Most near ones were picked for a bond to an added atom or for the largest change of their potential in our DFT code, so they aren't typical. Each charge has the spin that a search for lower electronic states found in our DFT code, and keeps it with the hole. Of the charges that stayed at the defect, those given are up to three that HSE06 has lowest as the Fermi level crosses the gap of GaN, with the one at its top, and the neutral one of a bare O vacancy. None under −4 was tried, and those over +4 only for some impurities and added protons. The defect's own images are removed by that model too, with static permittivities, and its cell is lined up with the clean stack at the far atoms. The PAW files are Ga_d, H, N, O and Si_GW. VASP's warning from BRMIX comes once, as a charged cell's run starts from neutral atoms' densities, and is harmless there. Where mixing didn't settle, a run went on by direct minimisation, and any error from FEXCP is that first try's.", "known_errors": "Against measurements, this study's HSE06 values (r²SCAN's at metals) were off on average by 0.32 eV (28.4%) in 55 shifts of atoms at interfaces or defects (with the right sign in 50 of the 51 of 0.3 eV or more), 0.33 eV (12.1%) in 16 shifts between layers (with the right sign in 16 of the 16 of 0.3 eV or more) and 0.42 eV (42% of a typical shift of 1 eV) in 38 lines counted from another element's or from a metal's Fermi level. Our marks are 25% with nine right signs in ten for each of the first two groups, and 0.5 eV for the third. By those, the first misses. Without GeO₂'s values, whose miss led us to change Ge's PAW file, the first group was 0.29 eV (26.6%) off, and the first misses. 49 more measured values have no calculated one. A measured peak's assignment to a bonding is itself often inferred, and some were measured on another shell, as Ga's and Ge's 3d. Of the shifts in the first two groups, Ga's 6 were 0.39 eV (55%) off, too small. As a test of the frozen core, HSE06's shifts between gas molecules were set against all-electron ΔSCF in PySCF: Ga 2p was, on average over 2 shifts, 0.08 eV (5%) too large; N 1s was, on average over 5 shifts, 0.07 eV (2%) off. In r²SCAN, a cell of twice the area moved six shifts in three clean stacks by up to 0.04 eV (4% of a shift of 1 eV), and a 4 × 4 mesh of k-points by up to 0.01. A shift between two layers includes this model's interface dipole. Its error can only be judged from the band offsets, which have the functional's own error too. In our DFT code's HSE06 its barrier for holes from GaN into amorphous SiO₂, at its (0001) face, is 1.16 eV (53%) under the median of 4 laboratories' measurements, which span 1.4 eV. In our DFT code's HSE06 its barrier for holes from GaN into amorphous SiO₂, at its (000-1) face, is 1.60 eV (60%) under the median of 2 laboratories' measurements, which span 1.1 eV. Over this study's defects the size checks average 0.02, 0.03 and 0.07 eV at charges 0, ±1 and ±2 (about 9, 3 and 6% of the initial-state changes), though far-reaching forms have none. At ±3 and ±4, where few have one, the correction for the defect's images averages 0.4 eV (25%). No higher charge has one, so those are the least sure. ", "notes": ["An unpaired electron splits the lines of the atoms that it lies on, and the values are of the mean."], "conventions": "A shift is positive where the binding energy is higher, and counts from a layer's mean line in the clean stack: Ga 2p and N 1s from that of the GaN. A mean line is that of the layer's regular inner atoms, with their mean initial state and the mean screening of up to three of them. A shift's initial-state part is that of the core's Kohn–Sham level in the ground state, and its final-state part is the rest, which comes from how the hole is screened. Each binding energy is calculated as a difference from the same line in a gas, and put on an absolute scale by the measured N 1s at 405.56 eV in NH₃ (as given in Huang, J. Chem. Theory Comput., 20, 7990, 2024). A shift uses no measured value. The valence edge of GaN is its bulk's, at the layer's middle in the clean stack, in each functional's own bands, and a crystal's includes spin–orbit coupling. Its distance from this cell's last filled level is our DFT code's, with r²SCAN's for PBEsol. A measurement from the Fermi level is higher by that level's height over the edge. An IAO charge is an atom's charge in our DFT code's intrinsic atomic orbitals, in HSE06, without the hole. Atoms keep their numbers in the clean stack. A depth counts from the plane that divides two layers, which an interface's own atoms can lie on either side of. Interface 1 is the Ga face, (0001), of GaN under SiO₂. Interface 2 is the N face, (000-1), of GaN under SiO₂. Added atoms follow the last. A change is an atom's binding energy with the defect, less its own in the clean stack. Places in Å count from the defect's centre, with z across the layers. A size check is what a cell of twice the area, relaxed again, would add to a line's initial-state part, going by the potential at that atom in our DFT code's HSE06. The values don't include it.", "mean_lines_of_the_clean_stack": [{"line": "Ga 2p", "layer": "GaN", "inner_atoms": 45, "of_which_a_hole_counts_in_the_mean": 1, "shift_eV": "the zero", "Ga 2p binding energy from the valence edge of GaN, less that of gaseous GaCl₃ from the vacuum, eV": {"HSE06": -11.11, "r²SCAN": -10.52, "PBEsol": -10.16}, "standard_deviation_of_their_initial_state_shifts_in_PBEsol_eV": 0.11, "slope_of_the_layer's_initial_state_shifts_along_z_in_PBEsol_eV_per_nm": -0.02, "part of the line that is screening by the other layers, in the continuum model, eV": 0.05}, {"line": "N 1s", "layer": "GaN", "inner_atoms": 45, "of_which_a_hole_counts_in_the_mean": 1, "shift_eV": "the zero", "N 1s binding energy from the valence edge of GaN, eV": {"HSE06": 395.29, "r²SCAN": 395.77, "PBEsol": 396.26}, "standard_deviation_of_their_initial_state_shifts_in_PBEsol_eV": 0.08, "slope_of_the_layer's_initial_state_shifts_along_z_in_PBEsol_eV_per_nm": -0.02, "part of the line that is screening by the other layers, in the continuum model, eV": 0.05}], "the_same_atoms_in_the_clean_stack": [{"atom": "Ga138", "place": "0.7 Å into the GaN from interface 1", "bonds_angstrom": {"H156": 1.531, "N125": 1.963, "N124": 1.965, "N122": 1.992}, "iao_charge": 0.66, "Ga 2p shift, eV": {"HSE06": -0.45, "r²SCAN": -0.42, "PBEsol": -0.42}, "parts_of_PBEsol's_shift_eV": {"initial_state": -0.46, "final_state": 0.04}}, {"atom": "N122", "place": "1.3 Å into the GaN from interface 1", "bonds_angstrom": {"Ga148": 1.942, "Ga136": 1.974, "Ga138": 1.992, "Ga107": 2.023}, "iao_charge": -0.83, "N 1s shift, eV": {"HSE06": 0.17, "r²SCAN": 0.16, "PBEsol": 0.14}, "parts_of_PBEsol's_shift_eV": {"initial_state": 0.22, "final_state": -0.08}}], "with_the_defect": [{"charge": "+1", "net_spin_moment_mu_B": 0, "Fermi levels at which our DFT code's HSE06 has it lowest of the charges that stayed at the defect, in eV over the valence edge of GaN where that layer comes nearest, in a gap of 3.21 eV": [0.0, 2.93], "place": "1.1 Å into the GaN from interface 1", "atoms_with_a_hole": [{"atom": "Ga138", "which": "0.0 Å from the defect's centre", "place": "1.1 Å into the GaN from interface 1", "bonds_angstrom": {"N124": 1.868, "N125": 1.871, "N122": 1.89}, "bond_angles_degrees": [114, 117, 123], "iao_charge": 0.96, "Ga 2p shift, eV": {"HSE06": 1.42, "r²SCAN": 1.33, "PBEsol": 1.26}, "parts_of_PBEsol's_shift_eV": {"initial_state": 1.25, "final_state": 0.01}, "change_eV": {"HSE06": 1.87, "r²SCAN": 1.75, "PBEsol": 1.69}, "parts_of_PBEsol's_change_eV": {"initial_state": 1.71, "final_state": -0.02}, "size_check_eV": 0.02}, {"atom": "N122", "which": "1.9 Å from the defect's centre", "place": "1.2 Å into the GaN from interface 1", "bonds_angstrom": {"Ga138": 1.89, "Ga148": 1.962, "Ga136": 2.003, "Ga107": 2.175}, "iao_charge": -0.82, "N 1s shift, eV": {"HSE06": 1.11, "r²SCAN": 1.06, "PBEsol": 1.0}, "parts_of_PBEsol's_shift_eV": {"initial_state": 1.18, "final_state": -0.18}, "change_eV": {"HSE06": 0.94, "r²SCAN": 0.91, "PBEsol": 0.86}, "parts_of_PBEsol's_change_eV": {"initial_state": 0.96, "final_state": -0.1}, "size_check_eV": 0.02}], "near_atoms_angstrom": {"Ga138": [0.0, 0.0, 0.0], "N124": [1.3, -1.26, -0.45], "N125": [0.52, 1.78, -0.27], "N122": [-1.8, -0.57, -0.08], "N93": [0.01, 0.01, -2.85], "Ga107": [-1.76, -0.55, -2.26], "Ga110": [0.51, 1.81, -2.25], "Ga109": [1.37, -1.3, -2.37], "Ga141": [-0.83, 3.02, 0.41], "Ga137": [1.05, -2.98, 0.36], "Ga140": [3.04, -0.88, 0.34], "Ga148": [-3.1, 0.86, 0.24], "Ga143": [2.24, 2.27, 0.58], "Ga136": [-2.28, -2.47, 0.36], "O151": [2.15, -1.93, 1.79], "N123": [-2.49, 2.52, -0.51], "H155": [-1.04, 2.91, 1.92]}, "PBEsol's initial-state changes of the near atoms' lines, with no hole, eV": {"Ga138 2p": 1.71, "N124 1s": 0.83, "N125 1s": 0.9, "N122 1s": 0.96, "N93 1s": 0.62, "Ga107 2p": 0.69, "Ga110 2p": 0.62, "Ga109 2p": 0.57, "Ga141 2p": 0.49, "Ga137 2p": 0.48, "Ga140 2p": 0.5, "Ga148 2p": 0.45, "Ga143 2p": 0.47, "Ga136 2p": 0.43, "O151 1s": 0.53, "N123 1s": 0.41}}, {"charge": "0", "net_spin_moment_mu_B": 1, "hirshfeld_spins_in_dft's_HSE06": {"Ga138": 0.5}, "Fermi levels at which our DFT code's HSE06 has it lowest of the charges that stayed at the defect, in eV over the valence edge of GaN where that layer comes nearest, in a gap of 3.21 eV": [2.94, 3.21], "place": "0.6 Å into the GaN from interface 1", "atoms_with_a_hole": [{"atom": "Ga138", "which": "0.0 Å from the defect's centre", "place": "0.6 Å into the GaN from interface 1", "bonds_angstrom": {"N124": 1.983, "N125": 1.984, "N122": 2.006}, "bond_angles_degrees": [104, 106, 112], "iao_charge": 0.6, "Ga 2p shift, eV": {"HSE06": -0.32, "r²SCAN": -0.34, "PBEsol": -0.29}, "parts_of_PBEsol's_shift_eV": {"initial_state": -0.13, "final_state": -0.16}, "change_eV": {"HSE06": 0.13, "r²SCAN": 0.09, "PBEsol": 0.13}, "parts_of_PBEsol's_change_eV": {"initial_state": 0.33, "final_state": -0.2}, "size_check_eV": 0.01}, {"atom": "N122", "which": "2.0 Å from the defect's centre", "place": "1.2 Å into the GaN from interface 1", "bonds_angstrom": {"Ga148": 1.943, "Ga136": 1.975, "Ga138": 2.006, "Ga107": 2.046}, "iao_charge": -0.82, "N 1s shift, eV": {"HSE06": 0.1, "r²SCAN": 0.1, "PBEsol": 0.1}, "parts_of_PBEsol's_shift_eV": {"initial_state": 0.34, "final_state": -0.24}, "change_eV": {"HSE06": -0.07, "r²SCAN": -0.06, "PBEsol": -0.04}, "parts_of_PBEsol's_change_eV": {"initial_state": 0.12, "final_state": -0.16}, "size_check_eV": 0.01}], "near_atoms_angstrom": {"Ga138": [0.0, 0.0, 0.0], "N124": [1.27, -1.24, -0.89], "N125": [0.5, 1.78, -0.72], "N122": [-1.83, -0.56, -0.59], "Ga137": [1.01, -2.94, -0.1], "Ga140": [2.99, -0.87, -0.12], "Ga141": [-0.84, 3.01, -0.05], "Ga143": [2.19, 2.28, 0.12], "O151": [2.15, -1.94, 1.36], "Ga107": [-1.75, -0.53, -2.64], "Ga148": [-3.11, 0.86, -0.22], "Ga110": [0.48, 1.78, -2.65], "Ga109": [1.32, -1.26, -2.78], "N93": [-0.01, 0.02, -3.33], "Ga136": [-2.29, -2.42, -0.12], "H155": [-1.07, 2.97, 1.46], "O266": [0.73, -1.06, 3.4]}, "PBEsol's initial-state changes of the near atoms' lines, with no hole, eV": {"Ga138 2p": 0.33, "N124 1s": 0.03, "N125 1s": 0.11, "N122 1s": 0.12, "Ga137 2p": -0.02, "Ga140 2p": 0.0, "Ga141 2p": 0.02, "Ga143 2p": 0.01, "O151 1s": 0.03, "Ga107 2p": 0.06, "Ga148 2p": 0.01, "Ga110 2p": 0.06, "Ga109 2p": 0.02, "N93 1s": 0.02, "Ga136 2p": -0.02, "O266 1s": 0.11}}], "agreement_of_the_functionals_on_the_changes": {"margin": 0.1, "all methods": {"on_each_atom's_sign": {"agree": 2, "disagree": 0, "too_close_to_tell": 2}, "on_each_pair's_order": {"agree": 6, "disagree": 0}}, "r²SCAN against HSE06": {"on_each_atom's_sign": {"agree": 2, "disagree": 0, "too_close_to_tell": 2}, "on_each_pair's_order": {"agree": 6, "disagree": 0}, "mean_difference": -0.045, "mean_absolute_difference_as_percent_of_the_mean_size": 6.6, "mean_absolute_difference_in_changes_between_atoms_as_percent_of_their_mean_size": 6.0}, "PBEsol against HSE06": {"on_each_atom's_sign": {"agree": 3, "disagree": 0, "too_close_to_tell": 1}, "on_each_pair's_order": {"agree": 6, "disagree": 0}, "mean_difference": -0.0575, "mean_absolute_difference_as_percent_of_the_mean_size": 9.6, "mean_absolute_difference_in_changes_between_atoms_as_percent_of_their_mean_size": 10.7}}, "median minutes for one hole on 32 CPUs, with each functional starting from the last one's orbitals": {"PBEsol": 8.1, "r²SCAN": 7.4, "HSE06": 70.4}, "run_times": ["single points of the ground state in VASP, in PBEsol, then r²SCAN, then HSE06, 3 runs (265 to 266 atoms): 4,150 to 9,362 s each on 32 vCPUs (AMD EPYC, Intel Xeon).", "single points with a core hole in VASP, in PBEsol, then r²SCAN, then HSE06, 8 runs (265 to 266 atoms): 2,924 to 8,099 s each on 32 vCPUs (AMD EPYC, Intel Xeon).", "single points with a core hole in VASP, in PBEsol, then r²SCAN (265 atoms): 1,139 s on 32 vCPUs (Intel Xeon)."]}